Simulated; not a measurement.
{"material": "amorphous Al₀.₈Lu₀.₂O₁.₅ on Si", "family": "amorphous insulators on silicon, germanium and other cubic channels", "design": {"channel": "Si", "host": "Al", "guest": "Lu", "share": 0.2, "nitrogen": 0}, "what": "one periodic stack of amorphous Al₀.₈Lu₀.₂O₁.₅ and Si(001), with two interfaces", "formula": "Al40Lu10O91Si88", "method": "A stack is periodic, with two abrupt interfaces on Si(001), and has no native oxide, interlayer, hydrogen or fixed charge. The insulator has just enough extra anions to take the electrons of the faces' cut bonds. The insulator was melted and quenched between the faces by the learned potential PET-MAD, with every mass set to 25 u, under restraints that keep the channel whole, its back bonds free of anions, the anions apart and the film unpolarised. Then r²SCAN relaxed it for up to about eight steps at one k-point, with the channel's inner planes held, and lined up the two sides by the potentials at their atoms. The insulator's edges are medians over 6 cells of the glass alone, which PET-MAD quenched and r²SCAN relaxed. They are from PBE0 with 1/ε∞ of exact exchange, in one snapshot of PET-MAD's zero-point and 300 K vibrations. The channel's edges are HSE06's at r²SCAN's lattice, with the valence edge raised as spin–orbit coupling raises r²SCAN's. The code is our DFT code, but for the channel's lattice and spin–orbit shift and the glass's ε∞, which are VASP's.", "check_against_measurements": {"summary": "This method failed its check, against internal photoemission from one group on 12 channels and photoemission from seven groups on silicon. Between channels, a change in the insulator's conduction edge over the channel's valence edge was 0.68 eV off (root mean square), where 0.5 was allowed and predicting no change gives 0.70. A change of insulator was 0.69 eV off for electrons, against 0.64, and 0.87 for holes, against 0.92. Without silica, both were about twice as far off as predicting no change. Against internal photoemission, the conduction edges of insulators other than silica lay 0.5 eV too low on silicon, on average, and 0.5 eV too high on germanium. Barriers for holes were 0.7 eV too high on average, and Al₂O₃'s and HfO₂'s on silicon 0.9 to 2.3 eV too high. Nine of the alloy channels weren't compared, SiGe among them. The channel's gap, which the barrier for electrons subtracts, is unchecked, as are the density, the permittivity and the bonds.", "properties": {}}, "caveats": ["The potential feels no long-range field, and it sets where the ions near the interface end up, and so the interface's dipole. Melting eight pairs again in r²SCAN moved their mean barriers by up to 0.7 eV, and the standard errors leave that out.", "A stack has a gap if r²SCAN gives it over 0.3 eV at its one k-point. The others are averaged in, and the mean is unsound if they are the majority.", "By our own rule, a cell is partly crystallised if its cations' strongest Bragg peak is over half a perfect crystal's. Glassy ones have 0.15 to 0.4 of it, and some lie between.", "The hybrid's gaps of these glasses can miss those of real films by about 2 eV either way. Silica's is 9.9 eV against a measured 8.9 (Afanas'ev and Stesmans, 2000)."], "why_null": "On silicon, melts by this potential put the conduction edges of Al₂O₃, AlN and ZrO₂ 0.9 to 1.7 eV below those from internal photoemission, so such melts' barriers are left null where the cations are mostly Al or mostly Zr.", "against_photoemission": "This very pair wasn't compared. In the check's Al₂O₃ on Si, the insulator's conduction edge over the channel's valence edge is 1.37 eV below the median of 4 series of measurements (whose values span 0.6 eV), and the barrier for holes is 1.87 eV above the median of 6 series of measurements (whose values span 1.0 eV). This design may miss by another amount.", "this_stack": {"electron_barrier_ev": null, "hole_barrier_ev": null, "r2scan_gap_at_one_k_point_ev": 1.284}, "mean_of_all_stacks": {"electron_barrier_ev": null, "hole_barrier_ev": null, "percent_with_a_gap": 80.0}, "partly_crystallised": false, "strongest_bragg_peak_of_the_cations": 0.191, "mean_atom_of_the_channel_faces": {"bonds_to_insulator_anions": 2.0, "bonds_to_insulator_cations": 0.0, "bonds_along_the_face": 0.0, "share_with_under_four_bonds": 0.0}, "largest_force_left_ev_angstrom": 0.052, "quench_ps": 13.8, "structure_from_learned_potential": {"lattice_angstrom": [[10.88, 0.0, 0.0], [0.0, 10.88, 0.0], [0.0, 0.0, 30.719]], "sites_fractional": [["Si", 0.9701, 0.9664, 0.4467], ["Si", 0.2512, 0.2615, 0.4326], ["Si", 0.0308, 0.5301, 0.4355], ["Si", 0.2416, 0.7367, 0.4459], ["Si", 0.5271, 0.0318, 0.4401], ["Si", 0.74, 0.2329, 0.4388], ["Si", 0.4762, 0.4458, 0.447], ["Si", 0.7641, 0.7626, 0.439], ["Si", 0.1258, 0.3841, 0.3914], ["Si", 0.3782, 0.1253, 0.3954], ["Si", 0.1268, 0.875, 0.4022], ["Si", 0.3857, 0.6196, 0.4055], ["Si", 0.6252, 0.3719, 0.3974], ["Si", 0.8807, 0.1171, 0.3994], ["Si", 0.6279, 0.8807, 0.3978], ["Si", 0.8787, 0.6303, 0.3957], ["Si", 0.9979, 0.249, 0.3539], ["Si", 0.2488, 0.9977, 0.355], ["Si", 0.0056, 0.7547, 0.3536], ["Si", 0.2597, 0.5097, 0.3536], ["Si", 0.5019, 0.2505, 0.3521], ["Si", 0.7526, 0.0016, 0.3532], ["Si", 0.4999, 0.7491, 0.3569], ["Si", 0.7505, 0.5007, 0.3545], ["Si", 0.125, 0.125, 0.3099], ["Si", 0.375, 0.375, 0.3099], ["Si", 0.125, 0.625, 0.3099], ["Si", 0.375, 0.875, 0.3099], ["Si", 0.625, 0.125, 0.3099], ["Si", 0.875, 0.375, 0.3099], ["Si", 0.625, 0.625, 0.3099], ["Si", 0.875, 0.875, 0.3099], ["Si", 0.0, 0.0, 0.2656], ["Si", 0.25, 0.25, 0.2656], ["Si", 0.0, 0.5, 0.2656], ["Si", 0.25, 0.75, 0.2656], ["Si", 0.5, 0.0, 0.2656], ["Si", 0.75, 0.25, 0.2656], ["Si", 0.5, 0.5, 0.2656], ["Si", 0.75, 0.75, 0.2656], ["Si", 0.125, 0.375, 0.2214], ["Si", 0.375, 0.125, 0.2214], ["Si", 0.125, 0.875, 0.2214], ["Si", 0.375, 0.625, 0.2214], ["Si", 0.625, 0.375, 0.2214], ["Si", 0.875, 0.125, 0.2214], ["Si", 0.625, 0.875, 0.2214], ["Si", 0.875, 0.625, 0.2214], ["Si", 0.0, 0.25, 0.1771], ["Si", 0.25, 0.0, 0.1771], ["Si", 0.0, 0.75, 0.1771], ["Si", 0.25, 0.5, 0.1771], ["Si", 0.5, 0.25, 0.1771], ["Si", 0.75, 0.0, 0.1771], ["Si", 0.5, 0.75, 0.1771], ["Si", 0.75, 0.5, 0.1771], ["Si", 0.125, 0.125, 0.1328], ["Si", 0.375, 0.375, 0.1328], ["Si", 0.125, 0.625, 0.1328], ["Si", 0.375, 0.875, 0.1328], ["Si", 0.625, 0.125, 0.1328], ["Si", 0.875, 0.375, 0.1328], ["Si", 0.625, 0.625, 0.1328], ["Si", 0.875, 0.875, 0.1328], ["Si", 0.0004, 0.9989, 0.0879], ["Si", 0.2536, 0.2455, 0.0884], ["Si", 0.9964, 0.5014, 0.0866], ["Si", 0.2493, 0.7516, 0.0859], ["Si", 0.4991, 0.0006, 0.0851], ["Si", 0.7469, 0.2523, 0.0869], ["Si", 0.4961, 0.5026, 0.0898], ["Si", 0.7509, 0.7499, 0.087], ["Si", 0.1248, 0.3696, 0.0466], ["Si", 0.3715, 0.1237, 0.0385], ["Si", 0.1256, 0.8794, 0.0402], ["Si", 0.3731, 0.6188, 0.0427], ["Si", 0.6148, 0.3806, 0.044], ["Si", 0.8705, 0.1208, 0.0441], ["Si", 0.631, 0.8769, 0.0412], ["Si", 0.8707, 0.6245, 0.0391], ["Si", 0.012, 0.2325, 0.0033], ["Si", 0.2198, 0.0291, 0.991], ["Si", 0.979, 0.7737, 0.9974], ["Si", 0.2598, 0.4711, 0.9997], ["Si", 0.4747, 0.2765, 0.9972], ["Si", 0.7745, 0.9828, 0.9935], ["Si", 0.5167, 0.7331, 0.0013], ["Si", 0.7133, 0.5222, 0.9967], ["O", 0.5465, 0.4557, 0.8947], ["Al", 0.5209, 0.467, 0.5495], ["O", 0.3731, 0.5704, 0.8351], ["Lu", 0.8759, 0.8839, 0.5467], ["O", 0.0917, 0.6158, 0.6423], ["O", 0.6803, 0.5315, 0.5563], ["Al", 0.0884, 0.5844, 0.5208], ["Al", 0.5563, 0.2964, 0.628], ["O", 0.8715, 0.9801, 0.6748], ["O", 0.6162, 0.6332, 0.9736], ["O", 0.199, 0.9107, 0.747], ["O", 0.072, 0.3857, 0.803], ["O", 0.6351, 0.4389, 0.6397], ["O", 0.2896, 0.7907, 0.4933], ["O", 0.2525, 0.3951, 0.872], ["O", 0.0321, 0.7262, 0.9517], ["Al", 0.6435, 0.6697, 0.5279], ["O", 0.2601, 0.9939, 0.9424], ["Al", 0.4729, 0.1288, 0.8395], ["Al", 0.2714, 0.4572, 0.7249], ["O", 0.9975, 0.4808, 0.4844], ["Al", 0.7362, 0.0892, 0.8936], ["Lu", 0.934, 0.3522, 0.5311], ["O", 0.5748, 0.9906, 0.6122], ["Al", 0.9115, 0.3055, 0.9099], ["O", 0.5896, 0.2302, 0.7461], ["O", 0.539, 0.735, 0.6309], ["O", 0.9606, 0.4357, 0.8815], ["O", 0.99, 0.7027, 0.5402], ["O", 0.8613, 0.5523, 0.6223], ["O", 0.4871, 0.6287, 0.5304], ["O", 0.5099, 0.7435, 0.7719], ["O", 0.505, 0.0303, 0.7924], ["O", 0.9416, 0.2985, 0.9638], ["O", 0.1436, 0.8944, 0.6605], ["Al", 0.3555, 0.9321, 0.5176], ["O", 0.2949, 0.7396, 0.695], ["Al", 0.1264, 0.1104, 0.5127], ["Lu", 0.4865, 0.799, 0.7], ["Lu", 0.7039, 0.5853, 0.7438], ["O", 0.2136, 0.7682, 0.8071], ["Al", 0.2146, 0.7336, 0.7484], ["O", 0.7872, 0.0601, 0.5598], ["Al", 0.2425, 0.9862, 0.6976], ["O", 0.4383, 0.5022, 0.6008], ["Lu", 0.9771, 0.4555, 0.6698], ["O", 0.5384, 0.4236, 0.4936], ["O", 0.8668, 0.0461, 0.8569], ["Lu", 0.1662, 0.2391, 0.7654], ["Al", 0.9193, 0.5827, 0.8616], ["O", 0.3206, 0.1229, 0.8549], ["O", 0.0571, 0.2184, 0.5476], ["O", 0.9061, 0.5964, 0.8021], ["O", 0.2462, 0.5681, 0.5336], ["O", 0.3884, 0.8919, 0.8726], ["Al", 0.9769, 0.6476, 0.5971], ["O", 0.0629, 0.6615, 0.7455], ["O", 0.1296, 0.9599, 0.861], ["Al", 0.6389, 0.3427, 0.9225], ["Al", 0.3463, 0.6973, 0.5472], ["O", 0.4251, 0.8444, 0.5575], ["Al", 0.4986, 0.3313, 0.7741], ["O", 0.6199, 0.973, 0.7061], ["O", 0.4351, 0.208, 0.6509], ["O", 0.6315, 0.1355, 0.4586], ["Al", 0.2743, 0.9994, 0.8861], ["O", 0.6007, 0.0605, 0.8664], ["O", 0.5456, 0.7154, 0.8872], ["Al", 0.535, 0.5743, 0.642], ["Al", 0.0274, 0.0862, 0.8532], ["O", 0.7906, 0.3125, 0.5767], ["Al", 0.1015, 0.3696, 0.8602], ["Al", 0.8334, 0.9478, 0.812], ["Al", 0.2358, 0.6599, 0.849], ["O", 0.0807, 0.092, 0.7977], ["O", 0.0069, 0.0058, 0.4964], ["O", 0.3403, 0.3361, 0.7553], ["Al", 0.7506, 0.4572, 0.5999], ["O", 0.3038, 0.5889, 0.7541], ["O", 0.9737, 0.873, 0.7945], ["Al", 0.559, 0.8483, 0.5901], ["O", 0.7735, 0.0236, 0.7644], ["Al", 0.4138, 0.7783, 0.9115], ["Al", 0.2898, 0.2603, 0.6635], ["Al", 0.9321, 0.7341, 0.7703], ["Al", 0.2026, 0.7429, 0.6482], ["Al", 0.6165, 0.0774, 0.7553], ["O", 0.0833, 0.6239, 0.8696], ["O", 0.5655, 0.6088, 0.6974], ["O", 0.7011, 0.6807, 0.4758], ["O", 0.9606, 0.2806, 0.6388], ["Lu", 0.8222, 0.1357, 0.6249], ["O", 0.1112, 0.1325, 0.9839], ["O", 0.0425, 0.4908, 0.5689], ["O", 0.1111, 0.4165, 0.7246], ["O", 0.3965, 0.975, 0.6808], ["O", 0.1604, 0.1954, 0.4662], ["O", 0.474, 0.9861, 0.4856], ["Lu", 0.5553, 0.8579, 0.8324], ["O", 0.6543, 0.1846, 0.6509], ["O", 0.0136, 0.0551, 0.6089], ["Al", 0.1388, 0.6381, 0.9266], ["O", 0.306, 0.4251, 0.6714], ["O", 0.3659, 0.3742, 0.9826], ["Lu", 0.6681, 0.1918, 0.5338], ["O", 0.2068, 0.2838, 0.6154], ["O", 0.9406, 0.8081, 0.6098], ["O", 0.352, 0.3611, 0.45], ["O", 0.7805, 0.6167, 0.8832], ["O", 0.6887, 0.8032, 0.5558], ["O", 0.1276, 0.637, 0.4583], ["O", 0.7423, 0.0344, 0.9459], ["O", 0.8075, 0.7676, 0.733], ["O", 0.4407, 0.806, 0.9651], ["Al", 0.0725, 0.2047, 0.6053], ["O", 0.8726, 0.4856, 0.7272], ["Lu", 0.2362, 0.4935, 0.6023], ["Al", 0.4075, 0.4219, 0.8628], ["O", 0.4788, 0.296, 0.8304], ["O", 0.7949, 0.2782, 0.486], ["Al", 0.7796, 0.9255, 0.7169], ["O", 0.8755, 0.8751, 0.984], ["O", 0.7592, 0.2542, 0.8972], ["O", 0.8615, 0.864, 0.4623], ["O", 0.1833, 0.5174, 0.9583], ["O", 0.2123, 0.1519, 0.6997], ["O", 0.7294, 0.4568, 0.9485], ["Al", 0.5292, 0.0652, 0.6595], ["Al", 0.1326, 0.9231, 0.8019], ["O", 0.2472, 0.0331, 0.5327], ["O", 0.5437, 0.3052, 0.5698], ["O", 0.7376, 0.8288, 0.8212], ["Al", 0.4419, 0.6016, 0.7845], ["O", 0.2739, 0.7009, 0.6004], ["O", 0.5535, 0.4858, 0.7756], ["Al", 0.9946, 0.9275, 0.6423], ["Al", 0.641, 0.5984, 0.908], ["Al", 0.0053, 0.4977, 0.7649], ["O", 0.0346, 0.2253, 0.88], ["O", 0.548, 0.2448, 0.9524], ["O", 0.2764, 0.696, 0.9035]]}, "structure_after_r2scan": {"lattice_angstrom": [[10.88, 0.0, 0.0], [0.0, 10.88, 0.0], [0.0, 0.0, 30.719]], "sites_fractional": [["Si", 0.9679, 0.9657, 0.4479], ["Si", 0.2496, 0.2625, 0.4356], ["Si", 0.0284, 0.5304, 0.4365], ["Si", 0.2391, 0.7363, 0.447], ["Si", 0.5221, 0.0323, 0.4422], ["Si", 0.7379, 0.2315, 0.4394], ["Si", 0.4737, 0.4431, 0.4486], ["Si", 0.7625, 0.7615, 0.4402], ["Si", 0.1246, 0.3826, 0.3931], ["Si", 0.3754, 0.1269, 0.397], ["Si", 0.1253, 0.8749, 0.4031], ["Si", 0.3837, 0.6176, 0.4071], ["Si", 0.6228, 0.3712, 0.3984], ["Si", 0.8788, 0.1159, 0.4003], ["Si", 0.6239, 0.8801, 0.3998], ["Si", 0.8765, 0.6298, 0.3964], ["Si", 0.9973, 0.2482, 0.3543], ["Si", 0.2484, 0.9984, 0.3553], ["Si", 0.0046, 0.7536, 0.3538], ["Si", 0.2581, 0.5079, 0.3542], ["Si", 0.5005, 0.2493, 0.3526], ["Si", 0.75, 0.9995, 0.3539], ["Si", 0.4982, 0.7476, 0.3573], ["Si", 0.7487, 0.4994, 0.3546], ["Si", 0.125, 0.125, 0.3099], ["Si", 0.375, 0.375, 0.3099], ["Si", 0.125, 0.625, 0.3099], ["Si", 0.375, 0.875, 0.3099], ["Si", 0.625, 0.125, 0.3099], ["Si", 0.875, 0.375, 0.3099], ["Si", 0.625, 0.625, 0.3099], ["Si", 0.875, 0.875, 0.3099], ["Si", 0.0, 0.0, 0.2656], ["Si", 0.25, 0.25, 0.2656], ["Si", 0.0, 0.5, 0.2656], ["Si", 0.25, 0.75, 0.2656], ["Si", 0.5, 0.0, 0.2656], ["Si", 0.75, 0.25, 0.2656], ["Si", 0.5, 0.5, 0.2656], ["Si", 0.75, 0.75, 0.2656], ["Si", 0.125, 0.375, 0.2214], ["Si", 0.375, 0.125, 0.2214], ["Si", 0.125, 0.875, 0.2214], ["Si", 0.375, 0.625, 0.2214], ["Si", 0.625, 0.375, 0.2214], ["Si", 0.875, 0.125, 0.2214], ["Si", 0.625, 0.875, 0.2214], ["Si", 0.875, 0.625, 0.2214], ["Si", 0.0, 0.25, 0.1771], ["Si", 0.25, 0.0, 0.1771], ["Si", 0.0, 0.75, 0.1771], ["Si", 0.25, 0.5, 0.1771], ["Si", 0.5, 0.25, 0.1771], ["Si", 0.75, 0.0, 0.1771], ["Si", 0.5, 0.75, 0.1771], ["Si", 0.75, 0.5, 0.1771], ["Si", 0.125, 0.125, 0.1328], ["Si", 0.375, 0.375, 0.1328], ["Si", 0.125, 0.625, 0.1328], ["Si", 0.375, 0.875, 0.1328], ["Si", 0.625, 0.125, 0.1328], ["Si", 0.875, 0.375, 0.1328], ["Si", 0.625, 0.625, 0.1328], ["Si", 0.875, 0.875, 0.1328], ["Si", 0.0003, 0.9993, 0.0887], ["Si", 0.2543, 0.2452, 0.089], ["Si", 0.997, 0.5012, 0.0878], ["Si", 0.2497, 0.7518, 0.0871], ["Si", 0.4996, 0.0004, 0.0861], ["Si", 0.7479, 0.2517, 0.0879], ["Si", 0.4967, 0.502, 0.0906], ["Si", 0.7517, 0.7494, 0.0877], ["Si", 0.1259, 0.3712, 0.0482], ["Si", 0.3732, 0.1229, 0.0396], ["Si", 0.1267, 0.8792, 0.042], ["Si", 0.3733, 0.62, 0.0446], ["Si", 0.6166, 0.3789, 0.0457], ["Si", 0.8714, 0.1226, 0.0451], ["Si", 0.6321, 0.8787, 0.0428], ["Si", 0.8725, 0.6232, 0.0404], ["Si", 0.015, 0.2338, 0.0055], ["Si", 0.2202, 0.0281, 0.9945], ["Si", 0.9807, 0.7732, 0.0001], ["Si", 0.2617, 0.4729, 0.0025], ["Si", 0.4758, 0.2777, 0.9997], ["Si", 0.7766, 0.9829, 0.9962], ["Si", 0.5177, 0.7339, 0.0047], ["Si", 0.7134, 0.5222, 0.9997], ["O", 0.5478, 0.4572, 0.897], ["Al", 0.5174, 0.4645, 0.5506], ["O", 0.3772, 0.5751, 0.8374], ["Lu", 0.8689, 0.8818, 0.5461], ["O", 0.0872, 0.6158, 0.6438], ["O", 0.6759, 0.5306, 0.5586], ["Al", 0.0825, 0.5855, 0.5217], ["Al", 0.5517, 0.2938, 0.6293], ["O", 0.8655, 0.9788, 0.6769], ["O", 0.6176, 0.6339, 0.9782], ["O", 0.1958, 0.9122, 0.7489], ["O", 0.0697, 0.3899, 0.8049], ["O", 0.6306, 0.4363, 0.6413], ["O", 0.2856, 0.7915, 0.4948], ["O", 0.253, 0.4023, 0.874], ["O", 0.0357, 0.7277, 0.9545], ["Al", 0.6394, 0.6671, 0.529], ["O", 0.2598, 0.9878, 0.9462], ["Al", 0.4751, 0.1309, 0.8434], ["Al", 0.2695, 0.4597, 0.7266], ["O", 0.9936, 0.4808, 0.4855], ["Al", 0.7403, 0.0915, 0.8961], ["Lu", 0.929, 0.3514, 0.5318], ["O", 0.572, 0.9837, 0.617], ["Al", 0.9142, 0.3093, 0.9122], ["O", 0.5839, 0.2274, 0.7489], ["O", 0.5344, 0.7315, 0.6322], ["O", 0.9624, 0.4398, 0.8842], ["O", 0.9838, 0.7028, 0.5416], ["O", 0.8559, 0.5522, 0.6247], ["O", 0.4828, 0.6267, 0.5322], ["O", 0.5122, 0.7428, 0.7733], ["O", 0.502, 0.0297, 0.7965], ["O", 0.9455, 0.3016, 0.9662], ["O", 0.1371, 0.8931, 0.6628], ["Al", 0.3499, 0.9332, 0.5197], ["O", 0.29, 0.7396, 0.697], ["Al", 0.122, 0.1096, 0.5153], ["Lu", 0.4829, 0.798, 0.7003], ["Lu", 0.699, 0.5853, 0.7437], ["O", 0.2148, 0.7704, 0.8094], ["Al", 0.2114, 0.7355, 0.7505], ["O", 0.779, 0.0578, 0.561], ["Al", 0.236, 0.9865, 0.6991], ["O", 0.4334, 0.4984, 0.6018], ["Lu", 0.9728, 0.4559, 0.6717], ["O", 0.5389, 0.421, 0.4951], ["O", 0.8706, 0.0493, 0.8595], ["Lu", 0.1585, 0.2431, 0.7648], ["Al", 0.9214, 0.5873, 0.8646], ["O", 0.3277, 0.1278, 0.8631], ["O", 0.0505, 0.2172, 0.5502], ["O", 0.9065, 0.5994, 0.8056], ["O", 0.2398, 0.57, 0.5357], ["O", 0.391, 0.8923, 0.8758], ["Al", 0.9705, 0.6475, 0.5983], ["O", 0.0597, 0.664, 0.7485], ["O", 0.1334, 0.9639, 0.8633], ["Al", 0.6397, 0.3433, 0.9246], ["Al", 0.3425, 0.6974, 0.5486], ["O", 0.4212, 0.8444, 0.5592], ["Al", 0.4939, 0.3309, 0.7759], ["O", 0.6147, 0.9702, 0.7099], ["O", 0.4294, 0.2067, 0.652], ["O", 0.6294, 0.1346, 0.4599], ["Al", 0.2769, 0.9996, 0.8901], ["O", 0.605, 0.0644, 0.8691], ["O", 0.5488, 0.7163, 0.8908], ["Al", 0.5294, 0.5709, 0.6428], ["Al", 0.0313, 0.0902, 0.8556], ["O", 0.7869, 0.3107, 0.5786], ["Al", 0.1023, 0.3744, 0.8619], ["Al", 0.8335, 0.9509, 0.8149], ["Al", 0.2385, 0.6628, 0.8514], ["O", 0.0833, 0.0958, 0.8002], ["O", 0.0029, 0.006, 0.498], ["O", 0.3347, 0.3372, 0.7581], ["Al", 0.747, 0.4554, 0.6017], ["O", 0.3008, 0.5902, 0.7567], ["O", 0.9733, 0.8755, 0.7973], ["Al", 0.5553, 0.8461, 0.5918], ["O", 0.7703, 0.0239, 0.7674], ["Al", 0.4159, 0.7781, 0.9144], ["Al", 0.2852, 0.2616, 0.6645], ["Al", 0.9285, 0.7365, 0.7734], ["Al", 0.1982, 0.7426, 0.6499], ["Al", 0.6116, 0.0753, 0.7582], ["O", 0.0853, 0.628, 0.872], ["O", 0.5586, 0.6057, 0.6984], ["O", 0.7029, 0.6802, 0.4781], ["O", 0.9544, 0.2801, 0.6422], ["Lu", 0.8148, 0.1344, 0.6254], ["O", 0.1136, 0.1329, 0.9868], ["O", 0.0359, 0.4921, 0.5705], ["O", 0.108, 0.4212, 0.7261], ["O", 0.3913, 0.9761, 0.6843], ["O", 0.1616, 0.1977, 0.4705], ["O", 0.468, 0.994, 0.4888], ["Lu", 0.5546, 0.8566, 0.8345], ["O", 0.6488, 0.1832, 0.6538], ["O", 0.0083, 0.0567, 0.6122], ["Al", 0.1411, 0.6393, 0.9287], ["O", 0.3054, 0.425, 0.6735], ["O", 0.3683, 0.3767, 0.9858], ["Lu", 0.662, 0.1909, 0.5335], ["O", 0.1986, 0.2877, 0.6176], ["O", 0.9343, 0.8084, 0.6109], ["O", 0.3479, 0.3616, 0.4554], ["O", 0.7857, 0.6217, 0.8883], ["O", 0.6836, 0.8006, 0.5575], ["O", 0.1238, 0.638, 0.4603], ["O", 0.7459, 0.0358, 0.9486], ["O", 0.8037, 0.7689, 0.7363], ["O", 0.4416, 0.8054, 0.9682], ["Al", 0.0655, 0.2062, 0.6077], ["O", 0.8707, 0.4879, 0.73], ["Lu", 0.2302, 0.4942, 0.603], ["Al", 0.4087, 0.4254, 0.8645], ["O", 0.4784, 0.2984, 0.8326], ["O", 0.792, 0.2763, 0.487], ["Al", 0.775, 0.926, 0.7195], ["O", 0.8769, 0.8748, 0.9877], ["O", 0.7623, 0.2565, 0.9003], ["O", 0.8593, 0.8632, 0.4643], ["O", 0.1845, 0.5199, 0.9614], ["O", 0.2068, 0.1529, 0.7006], ["O", 0.7285, 0.4582, 0.9512], ["Al", 0.5233, 0.0646, 0.6622], ["Al", 0.1331, 0.9251, 0.8041], ["O", 0.2396, 0.0297, 0.5372], ["O", 0.5403, 0.3027, 0.5714], ["O", 0.7388, 0.8324, 0.826], ["Al", 0.4407, 0.6026, 0.7857], ["O", 0.2728, 0.7002, 0.6028], ["O", 0.5503, 0.4851, 0.777], ["Al", 0.9881, 0.9267, 0.6438], ["Al", 0.6439, 0.5985, 0.9107], ["Al", 0.0038, 0.5027, 0.7672], ["O", 0.0374, 0.2297, 0.8823], ["O", 0.5489, 0.2459, 0.9548], ["O", 0.2791, 0.6958, 0.9062]]}, "definitions": "The barrier for holes is the channel's valence edge less the insulator's, and that for electrons is the insulator's conduction edge less the channel's. By our own rule, the glass's valence edge passes over one filled level for every 20 anions, which in oxides usually puts it 0.2 to 0.7 eV under the highest, and with nitrogen can put it further. Its conduction edge passes over up to as many empty levels that are spread over fewer than ten atoms.", "run_times": ["r²SCAN and HSE06 on the channel's crystal in our DFT code (8 atoms): 26 s on 16 vCPUs (Intel Xeon).", "melt, quench and vibrations of the glass with PET-MAD, 6 runs (115 atoms): 2,633 to 2,758 s each on 4 vCPUs (AMD EPYC).", "r²SCAN relaxation of the glass in our DFT code, 6 runs (115 atoms): 88 to 269 s each on 16 vCPUs (AMD EPYC).", "levels of the glass in our DFT code, once with HSE06 and twice with dielectric-dependent PBE0, 6 runs (115 atoms): 212 to 676 s each on 16 vCPUs (AMD EPYC, Intel Xeon).", "melt and quench of the insulator on the channel with PET-MAD, 10 runs (229 atoms): 524 to 1,152 s each on 16 vCPUs (AMD EPYC, Intel Xeon).", "r²SCAN relaxation of the stack in our DFT code, 10 runs (229 atoms): 95 to 261 s each on 16 vCPUs (AMD EPYC, Intel Xeon)."]}